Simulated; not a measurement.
{"formula": "NiZrTeO6", "space_group": "P-31c", "property": "refractive index and optical absorption", "method": {"name": "r²SCAN+U by independent particles, moved to HSE06's gap, without excitons, local fields, phonons or spin–orbit coupling", "program": "dft", "known_error": "We have no test on magnets, and in our tests on 54 other crystals with direct gaps over 1.2 eV, it missed the refractive index measured below the gap by 3% on average."}, "notes": ["In a magnet one shift for all transitions is crude, and those within an ion's own shell, which colour many such crystals, are missing. If p, d or f levels of Te form a band edge, spin–orbit coupling mixes them, which can brighten a weak or forbidden transition, though not one that parity forbids, and can shrink the spread between polarisations.", "The onsets share the error of HSE06's gap. In our tests on 44 magnetic insulators of 3d metals, HSE06 missed the measured gap, mostly an edge of absorption, by 0.7 eV on average, and was usually too wide.", "The remaining notes are on the crystal's structure and ground state.", "In our tests on oxides of divalent Mn or Ni, the gap in r²SCAN with a U was mostly too narrow, by up to 1.8 eV.", "r²SCAN+U can choose the wrong magnetic order, or give one to a crystal that really has none."], "values": {"refractive_index_at_long_wavelengths": 2.01, "electronic_permittivity": 4.05, "refractive_index_at_589_nm": 2.05, "refractive_index_at_589_nm_by_polarisation": {"across c": 2.1, "along c": 1.96}, "birefringence_at_long_wavelengths": 0.133, "birefringence_at_589_nm": 0.14, "abbe_number": 34, "onset_of_direct_absorption_at_1_per_μm_eV": 4.62, "onset_above_band_gap_eV": 0.32, "onset_of_direct_absorption_at_10_per_μm_eV": 5.15, "direct_absorption_at_589_nm_per_μm": 0, "efficiency_of_an_ideal_solar_cell_0.5_μm_thick_by_direct_absorption_percent": 0.0}, "structure": {"cell": {"a": 5.272, "c": 8.773}, "sites": [["Ni", "2b", 0, 0, 0], ["Zr", "2c", "1/3", "2/3", 0.25], ["Te", "2d", "2/3", "1/3", 0.25], ["O", "12i", 0.0247, 0.36, 0.6303]], "relaxed_in": "r²SCAN+U (U = 2.4 eV on Ni)", "starting_structure": "a calculated one from the Alexandria database"}, "ground_state": {"method": "r²SCAN+U", "program": "dft", "energy_above_hull_meV_per_atom": 141, "magnetic_order": "antiferromagnetic"}, "notes_on_the_results": {"notes": ["Every transition is moved up by 1.12 eV, which makes the least direct gap 4.52 eV, as in HSE06. The band gap in HSE06 is 4.31 eV, and without phonons nothing is absorbed between the two.", "The transition across r²SCAN+U's least direct gap, at Γ, is weak: its Kane energy 2|p|²/m is 0.79 eV, as a mean over polarisations (0.00 across c and 2.4 along c). The first transition at that point whose mean Kane energy is 1 eV or more lies 0.92 eV higher.", "Some polarisation reaches 1 per μm at 4.53 eV, and at 4.72 eV all of them do, a spread of 0.18 eV. By axis, it is first reached at 4.72 eV across c and 4.53 eV along c.", "Up to 12 eV, the mean ε₂, smoothed by 0.1 eV, has peaks of 3.2 at 5.9 eV, 3.8 at 7.1 eV and 5.9 at 10.6 eV."]}, "run_times": {"this_property": ["HSE06 single point with band energies (18 atoms, 24 k-points, bands at 2 k-points, spin-polarised): 43 s on 16 vCPUs (AMD EPYC).", "r²SCAN+U single point with independent-particle optics (18 atoms, 245 k-points, 151 bands, k·p interpolation between the k-points, spin-polarised): 59 s on 16 vCPUs (AMD EPYC).", "r²SCAN+U single point with independent-particle optics (18 atoms, 245 k-points, 1 k-point for the optics, 48 empty bands, spin-polarised): 33 s on 16 vCPUs (AMD EPYC).", "Together these used 36 vCPU-minutes."]}}